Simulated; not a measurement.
{"molecule": "CoMe(CO)4", "what": "How tetracarbonyl(methyl)cobalt ionises, takes up an electron and breaks into ions, in the gas", "formula": "C5H3CoO4", "ligands": {"Me": "methyl", "CO": "carbonyl"}, "about": "Each species is calculated as one molecule in vacuum, in its lowest form found. Molecules are chosen to fill series, and some have never been made.", "series": ["The ions of MMe(CO)4, in the gas", "The ions of Co(CO)4X, in the gas", "The ions of CoMe(CO)ₙ, in the gas", "Ions by the loss of Me from MMe(CO)4, in the gas", "Ions by the loss of X from Co(CO)4X, in the gas", "Ions by the loss of Me from CoMe(CO)ₙ, in the gas", "Ions by the loss of CO from MMe(CO)4, in the gas", "Ions by the loss of CO from Co(CO)4X, in the gas", "Ions by the loss of CO from CoMe(CO)ₙ, in the gas"], "method": {"program": "PySCF 2.15.1, with density fitting. Our own code converges most of its orbitals, by direct minimisation, moves the atoms, and does some of its sums in a faster order.", "structures": "Relaxed in ωB97X-D3(BJ) and def2-TZVP (def2-SVP on C and H past 12 atoms), with core potentials beyond Kr, and with diffuse s and p functions for an anion. Differences of its forces gave the harmonic vibrations. Hirshfeld's charges and spins rest on spherical, spin-restricted Hartree–Fock atoms in their ground configurations, with fractional fillings.", "search": "A neutral's shapes, conformers and spins were searched with the learned potential OrbMol-v2, and then with DFT. Each ion was relaxed in its likely spins, first in def2-SVP, from the neutral's structure, from forms that the potential proposed and, with up to 8 atoms, from stretched and bent ones. It's the lowest form that any start reached, even if its bonds changed. Other isomers weren't searched for, and may lie lower.", "energies": "Differences of single points on those structures, with all electrons and scalar relativity (X2C), in x2c-TZVPPall with diffuse s, p and d functions (on H, x2c-TZVPall with a diffuse s). Each electronic state is the lowest found in ωB97X-D3(BJ), and the other methods start from it. Open shells are unrestricted, and so is a singlet where that was found to lower it. The main method is ωB97M-V, whose VV10 term is added after convergence, and B2GP-PLYP is a double hybrid. Each species has the spin that is lowest in ωB97M-V, unless all three other functionals put another lower. PBE0, and r²SCAN more so, tend to spread a hole or an extra electron too widely, which makes such ions too stable. An anion counts only if it holds its electron, in ωB97M-V and at its own structure, since the energy of one that doesn't depends on the basis.", "shared_terms": "Every method's value includes the same spin–orbit shift, from two-component X2C with Boettger's screening, in a split-valence basis, with 30% exact and 70% non-collinear Slater exchange, whose spin part is scaled where a transition metal's spin would otherwise change. In tests that scaling itself lowered a state by up to 0.14 eV (2% of an ionisation energy), and which states had it isn't recorded. The shift can also miss much of a degenerate level's lowering, which matters most in small radicals of heavy metals. Adiabatic values and thresholds are for 0 K, with the same unscaled zero-point energies. Vertical ones have none. An affinity is positive where the anion lies below the neutral.", "neutrals_whose_search_was_refined_in_PBE0-D3(BJ)_in_dft": ["CoMe(CO)4", "Co(CO)4", "CH3", "CoMe(CO)3", "CO"]}, "checks_against_measurements": ["On 24 measured vertical ionisation energies of transition metals' compounds (d⁰ and d¹⁰ halides and oxides, metallocenes and two carbonyls), ωB97M-V is off by a mean of 0.22 eV (2.3%), which passes the limit of 5% that was set beforehand, as do its trends. It had no case like this one, so this counts as unchecked.", "On 23 measured adiabatic ionisation energies of transition metals' compounds (small oxides, carbonyls, Cp compounds and three monofluorides), ωB97M-V is off by a mean of 0.22 eV (2.9%), which passes the limit of 5% that was set beforehand, as do its trends. It had no case like this one, so this counts as unchecked.", "On 36 measured adiabatic electron affinities of transition metals' compounds (mostly oxides and carbonyls, with only two halides), ωB97M-V is off by a mean of 0.20 eV (9.8%), which passes the limit of 12% that was set beforehand, as do its trends. It had no case like this one, so this counts as unchecked.", "On 14 measured vertical detachment energies (two thirds of them of metal halides' closed-shell anions), ωB97M-V is off by a mean of 0.13 eV (2.7%), but that is too few to judge. It gave no value for 1 more. Its mean signed error is -2.0%, and its largest is 0.22 eV. Its differences between related molecules are 17% off, and 5 of the 5 that are clearly not zero have the right sign. The other methods' mean errors are PBE0-D3(BJ) 11.1% on 14, r²SCAN-D4 15.0% on 14, B2GP-PLYP-D3(BJ) 5.4% on 14, CCSD(T) 1.2% on 14.", "On 16 measured thresholds of dissociative ionisation (of halomethanes, three hydrides and three carbonyls), ωB97M-V is off by a mean of 0.25 eV (2.1%), which passes the limit of 3% that was set beforehand, as do its trends. It had no case like this one, so this counts as unchecked.", "Vertical affinities and the other thresholds have no check of their own."], "check_of_the_search": "120 of these molecules, of up to 25 atoms, were drawn at random and calculated again from other starts, with twice the search. Of 63 main-group ones, 59 kept their ionisation energies and adiabatic affinity within 0.05 eV (about 0.5% of an ionisation energy), and in 1 a value changed by over 0.2 eV or only one search found the ion. Of 57 with a transition metal, 54 kept their ionisation energies and adiabatic affinity within 0.05 eV (about 0.5% of an ionisation energy), and in none a value changed by over 0.2 eV or only one search found the ion.", "check_in_a_second_code": "Psi4 1.11 repeated ωB97M-V's single points for 56 small molecules drawn at random, from its own first guess and with no search for the electronic state. Of 99 adiabatic ionisation energies and affinities, 88 agree within 0.02 eV (about 0.2% of an ionisation energy, or 1% of an affinity), and 9 differ by over 0.1 eV. In 8 of those Psi4's total energies are the higher, as they would be if it stopped in a higher state. The median difference is 0.3 meV. ", "doubts": ["Some of these results are doubtful; see the notes after them."], "ionisation": {"vertical_ionisation_energy": {"eV": {"ωB97M-V": 8.25, "PBE0-D3(BJ)": 8.4, "r²SCAN-D4": 8.73, "B2GP-PLYP-D3(BJ)": 9.65}, "agreement": "They agree on its sign, and span 1.40 eV (17% of ωB97M-V's).", "of_which_eV": {"spin–orbit": -0.01}}, "adiabatic_ionisation_energy": {"eV": {"ωB97M-V": 7.34, "PBE0-D3(BJ)": 7.63, "r²SCAN-D4": 8.17, "B2GP-PLYP-D3(BJ)": 9.15}, "agreement": "They agree on its sign, and span 1.81 eV (25% of ωB97M-V's).", "of_which_eV": {"zero-point": -0.04, "spin–orbit": 0.0}}, "the_ion's_relaxation_from_the_neutral's_structure_in_ωB97M-V_eV": -0.88, "the_orbital_that_is_emptied_in_ωB97M-V": {"percent_on": {"Co 3d": 67, "C 2p": 14, "O 2p": 10, "C 2s": 5}, "rms_radius_Å": 1.4, "without_that_electron_it_is_a": "doublet"}}, "attachment": {"adiabatic_electron_affinity": {"the_ion_is": "rearranged", "eV": {"ωB97M-V": 0.96, "PBE0-D3(BJ)": 1.32, "r²SCAN-D4": 1.4, "B2GP-PLYP-D3(BJ)": -0.5}, "agreement": "They disagree on its sign, and span 1.90 eV (198% of ωB97M-V's).", "of_which_eV": {"zero-point": 0.06, "spin–orbit": 0.0}}, "anion's_vertical_detachment_energy": {"the_ion_is": "rearranged", "eV": {"ωB97M-V": 2.42, "PBE0-D3(BJ)": 2.45, "r²SCAN-D4": 2.46, "B2GP-PLYP-D3(BJ)": 1.95}, "agreement": "They agree on its sign, and span 0.51 eV (21% of ωB97M-V's).", "of_which_eV": {"spin–orbit": 0.0}}, "the_extra_electron's_orbital_in_the_relaxed_anion_in_ωB97M-V": {"percent_on": {"C 2p": 41, "O 2p": 22, "Co 3d": 13, "C 2s": 11, "beyond the free atoms' filled and partly filled shells": 8}, "rms_radius_Å": 2.2, "note": "One of the two states is a broken-symmetry singlet, which can make this orbital too local.", "without_that_electron_it_is_a": "singlet"}, "notes": ["At the neutral's structure, CoMe(CO)4⁻ isn't bound in these calculations, so no vertical affinity is given.", "CoMe(CO)4⁻ has 1 stretched or broken Co–C bond (2.88 Å) and 1 new C–C contact at a bonding distance (1.55 Å).", "A spectrum is unlikely to show the adiabatic value, since that form is so unlike the neutral, and a barrier may lie between them.", "In the search's def2-SVP, the lowest form with the neutral's bonds is a doublet 0.7 eV higher, which may not be a minimum."]}, "breaking": {"a_threshold_is": "The least energy that an electron has to bring, for two parts at rest in their lowest forms. An ion can appear later than that, since no barrier or rate of breaking is calculated, and attachment happens only at the molecule's resonances, which aren't calculated either. A negative threshold means that the step gives out energy. To break a bond into neutrals or an ion pair, an electron usually has to excite the molecule first, which can take several eV more than the energy given. Only the breaks that are listed were calculated, and another, such as one within a ligand or the loss of H2 or HX, may need less.", "breaks": [{"parts": [{"species": "Co(CO)4", "name": "tetracarbonylcobalt", "spins": {"Co(CO)4": "doublet", "Co(CO)4⁺": "triplet", "Co(CO)4⁻": "singlet"}, "in_ωB97M-V_eV": {"adiabatic ionisation energy": 7.02, "adiabatic electron affinity": 2.27}}, {"species": "CH3", "name": "methyl radical", "spins": {"CH3": "doublet", "CH3⁺": "singlet", "CH3⁻": "singlet"}, "in_ωB97M-V_eV": {"adiabatic ionisation energy": 9.74, "adiabatic electron affinity": 0.05}}], "thresholds": [{"bond dissociation energy at 0 K": "CoMe(CO)4 → Co(CO)4 + CH3", "eV": {"ωB97M-V": 1.6, "PBE0-D3(BJ)": 1.55, "r²SCAN-D4": 1.66, "B2GP-PLYP-D3(BJ)": 2.89}, "agreement": "They agree on its sign, and span 1.34 eV (84% of ωB97M-V's).", "of_which_eV": {"zero-point": -0.25, "spin–orbit": 0.0}}, {"dissociative ionisation": "e⁻ + CoMe(CO)4 → Co(CO)4⁺ + CH3 + 2 e⁻", "eV": {"ωB97M-V": 8.62, "PBE0-D3(BJ)": 8.97, "r²SCAN-D4": 9.77, "B2GP-PLYP-D3(BJ)": 10.52}, "agreement": "They agree on its sign, and span 1.90 eV (22% of ωB97M-V's).", "of_which_eV": {"zero-point": -0.29, "spin–orbit": 0.0}, "dissociation_energy_of_CoMe(CO)4⁺_into_these_in_ωB97M-V_eV": 1.28}, {"dissociative ionisation": "e⁻ + CoMe(CO)4 → Co(CO)4 + CH3⁺ + 2 e⁻", "eV": {"ωB97M-V": 11.34, "PBE0-D3(BJ)": 11.55, "r²SCAN-D4": 11.81, "B2GP-PLYP-D3(BJ)": 12.67}, "agreement": "They agree on its sign, and span 1.33 eV (12% of ωB97M-V's).", "of_which_eV": {"zero-point": -0.21, "spin–orbit": 0.0}, "dissociation_energy_of_CoMe(CO)4⁺_into_these_in_ωB97M-V_eV": 4.0}, {"dissociative attachment": "e⁻ + CoMe(CO)4 → Co(CO)4⁻ + CH3", "eV": {"ωB97M-V": -0.67, "PBE0-D3(BJ)": -0.98, "r²SCAN-D4": -1.39, "B2GP-PLYP-D3(BJ)": -3.43}, "agreement": "They agree on its sign, and span 2.76 eV (412% of ωB97M-V's).", "of_which_eV": {"zero-point": -0.22, "spin–orbit": 0.0}, "dissociation_energy_of_CoMe(CO)4⁻_into_these_in_ωB97M-V_eV": 0.29}, {"dissociative attachment": "e⁻ + CoMe(CO)4 → Co(CO)4 + CH3⁻", "eV": {"ωB97M-V": 1.55, "PBE0-D3(BJ)": 1.63, "r²SCAN-D4": 1.79, "B2GP-PLYP-D3(BJ)": 2.94}, "agreement": "They agree on its sign, and span 1.39 eV (90% of ωB97M-V's).", "of_which_eV": {"zero-point": -0.28, "spin–orbit": 0.0}, "dissociation_energy_of_CoMe(CO)4⁻_into_these_in_ωB97M-V_eV": 2.51}, {"ion pair": "e⁻ + CoMe(CO)4 → Co(CO)4⁺ + CH3⁻ + e⁻", "eV": {"ωB97M-V": 8.56, "PBE0-D3(BJ)": 9.04, "r²SCAN-D4": 9.9, "B2GP-PLYP-D3(BJ)": 10.57}, "agreement": "They agree on its sign, and span 2.01 eV (23% of ωB97M-V's).", "of_which_eV": {"zero-point": -0.32, "spin–orbit": 0.0}}]}, {"parts": [{"species": "CoMe(CO)3", "name": "tricarbonyl(methyl)cobalt", "spins": {"CoMe(CO)3": "singlet", "CoMe(CO)3⁺": "doublet", "CoMe(CO)3⁻": "doublet"}, "in_ωB97M-V_eV": {"adiabatic ionisation energy": 7.05, "adiabatic electron affinity": 1.47}}, {"species": "CO", "name": "carbon monoxide", "spins": {"CO": "singlet", "CO⁺": "doublet"}, "in_ωB97M-V_eV": {"adiabatic ionisation energy": 14.21}, "notes": ["No form of CO⁻ was found that holds its electron and lies less than 1 eV above CO, in ωB97X-D3(BJ) and without zero-point energy."]}], "thresholds": [{"bond dissociation energy at 0 K": "CoMe(CO)4 → CoMe(CO)3 + CO", "eV": {"ωB97M-V": 1.07, "PBE0-D3(BJ)": 1.25, "r²SCAN-D4": 1.54, "B2GP-PLYP-D3(BJ)": 1.75}, "agreement": "They agree on its sign, and span 0.68 eV (64% of ωB97M-V's).", "of_which_eV": {"zero-point": -0.12, "spin–orbit": 0.0}}, {"dissociative ionisation": "e⁻ + CoMe(CO)4 → CoMe(CO)3⁺ + CO + 2 e⁻", "eV": {"ωB97M-V": 8.11, "PBE0-D3(BJ)": 8.55, "r²SCAN-D4": 9.34, "B2GP-PLYP-D3(BJ)": 10.21}, "agreement": "They agree on its sign, and span 2.10 eV (26% of ωB97M-V's).", "of_which_eV": {"zero-point": -0.12, "spin–orbit": 0.0}, "dissociation_energy_of_CoMe(CO)4⁺_into_these_in_ωB97M-V_eV": 0.77}, {"dissociative ionisation": "e⁻ + CoMe(CO)4 → CoMe(CO)3 + CO⁺ + 2 e⁻", "eV": {"ωB97M-V": 15.28, "PBE0-D3(BJ)": 15.23, "r²SCAN-D4": 15.37, "B2GP-PLYP-D3(BJ)": 15.78}, "agreement": "They agree on its sign, and span 0.55 eV (4% of ωB97M-V's).", "of_which_eV": {"zero-point": -0.12, "spin–orbit": 0.0}, "dissociation_energy_of_CoMe(CO)4⁺_into_these_in_ωB97M-V_eV": 7.94}, {"dissociative attachment": "e⁻ + CoMe(CO)4 → CoMe(CO)3⁻ + CO", "eV": {"ωB97M-V": -0.4, "PBE0-D3(BJ)": -0.39, "r²SCAN-D4": -0.27, "B2GP-PLYP-D3(BJ)": 1.38}, "agreement": "They disagree on its sign, and span 1.78 eV (445% of ωB97M-V's).", "of_which_eV": {"zero-point": -0.22, "spin–orbit": 0.0}, "dissociation_energy_of_CoMe(CO)4⁻_into_these_in_ωB97M-V_eV": 0.56}, {"ion pair": "e⁻ + CoMe(CO)4 → CoMe(CO)3⁻ + CO⁺ + e⁻", "eV": {"ωB97M-V": 13.81, "PBE0-D3(BJ)": 13.59, "r²SCAN-D4": 13.56, "B2GP-PLYP-D3(BJ)": 15.4}, "agreement": "They agree on its sign, and span 1.84 eV (13% of ωB97M-V's).", "of_which_eV": {"zero-point": -0.21, "spin–orbit": 0.0}}]}], "notes": ["In ωB97M-V the lowest dissociative ionisation here is e⁻ + CoMe(CO)4 → CoMe(CO)3⁺ + CO + 2 e⁻, at 8.11 eV. It's the lowest in the other methods too.", "In ωB97M-V the lowest dissociative attachment here is e⁻ + CoMe(CO)4 → Co(CO)4⁻ + CH3, at -0.67 eV. It's the lowest in the other methods too."]}, "structures": [{"species": "CoMe(CO)4", "spin": "singlet", "in_ωB97X-D3(BJ)": {"parts": [{"part": "Co", "count": 1, "Hirshfeld_charge_e": -0.04}, {"part": "Me", "count": 1, "distances_Å": {"Co–C": 2.038}, "Hirshfeld_charge_e": -0.08}, {"part": "CO", "count": 3, "distances_Å": {"Co–C": 1.808}, "Hirshfeld_charge_e": 0.02}, {"part": "CO", "count": 1, "distances_Å": {"Co–C": 1.808}, "Hirshfeld_charge_e": 0.05}], "angles_degrees": {"C–Co–C": [84, 96, 119, 180]}, "zero_point_energy_eV": 1.933, "atoms_Å": "Co 0.000 0.000 0.000; C 0.721 -0.190 -1.897; H 1.729 0.243 -1.971; H 0.776 -1.250 -2.184; H 0.067 0.330 -2.612; C -1.452 -0.835 -0.680; O -2.329 -1.364 -1.177; C 1.447 -0.987 0.446; O 2.378 -1.610 0.654; C 0.215 1.770 -0.302; O 0.377 2.866 -0.563; C -0.643 0.168 1.681; O -1.049 0.273 2.737"}}, {"species": "CoMe(CO)4⁺", "spin": "doublet", "⟨S²⟩_in_ωB97M-V": 0.78, "spins_relaxed": ["doublet", "quartet"], "starts_relaxed": {"by the learned potential": 36, "by DFT": 4}, "in_ωB97X-D3(BJ)": {"parts": [{"part": "Co", "count": 1, "Hirshfeld_charge_e": 0.14, "Hirshfeld_spin": 1.02}, {"part": "Me", "count": 1, "distances_Å": {"Co–C": 2.005}, "Hirshfeld_charge_e": 0.02, "Hirshfeld_spin": -0.08}, {"part": "CO", "count": 1, "distances_Å": {"Co–C": 1.988}, "Hirshfeld_charge_e": 0.2, "Hirshfeld_spin": 0.03}, {"part": "CO", "count": 2, "distances_Å": {"Co–C": 1.897}, "Hirshfeld_charge_e": 0.22, "Hirshfeld_spin": 0.01}, {"part": "CO", "count": 1, "distances_Å": {"Co–C": 1.93}, "Hirshfeld_charge_e": 0.2, "Hirshfeld_spin": 0.0}], "angles_degrees": {"C–Co–C": [83, 92, 95, 97, 98, 160, 171]}, "zero_point_energy_eV": 1.891, "atoms_Å": "Co 0.000 0.000 0.000; C 0.805 -0.140 -1.831; H 1.802 0.322 -1.747; H 0.909 -1.185 -2.153; H 0.211 0.398 -2.582; C -1.677 -0.898 -0.578; O -2.576 -1.411 -1.013; C 1.023 -1.563 0.329; O 1.627 -2.496 0.485; C -0.445 1.754 -0.569; O -0.708 2.778 -0.946; C -0.514 0.272 1.840; O -0.807 0.435 2.911"}}, {"species": "CoMe(CO)4⁻", "spin": "doublet", "⟨S²⟩_in_ωB97M-V": 0.77, "starts_relaxed": {"by the learned potential": 18, "by DFT": 4}, "in_ωB97X-D3(BJ)": {"parts": [{"part": "Co", "count": 1, "Hirshfeld_charge_e": -0.1, "Hirshfeld_spin": 0.68}, {"part": "Me", "count": 1, "distances_Å": {"Co–C": 2.879}, "Hirshfeld_charge_e": -0.05, "Hirshfeld_spin": 0.06}, {"part": "CO", "count": 2, "distances_Å": {"Co–C": 1.766}, "Hirshfeld_charge_e": -0.16, "Hirshfeld_spin": 0.03}, {"part": "CO", "count": 1, "distances_Å": {"Co–C": 1.952}, "Hirshfeld_charge_e": -0.34, "Hirshfeld_spin": 0.03}, {"part": "CO", "count": 1, "distances_Å": {"Co–C": 1.802}, "Hirshfeld_charge_e": -0.18, "Hirshfeld_spin": 0.18}], "angles_degrees": {"C–Co–C": [30, 96, 104, 109, 110, 118, 140]}, "zero_point_energy_eV": 1.875, "atoms_Å": "Co 0.000 0.000 0.000; C 2.493 -0.735 -1.239; H 3.277 -1.488 -1.439; H 2.038 -0.403 -2.187; H 2.939 0.154 -0.764; C -1.323 -0.970 -0.654; O -2.179 -1.646 -1.039; C 1.401 -1.323 -0.312; O 1.560 -2.474 0.079; C -0.416 1.693 -0.457; O -0.724 2.778 -0.722; C 0.193 0.062 1.754; O 0.307 0.045 2.906"}}], "notes_on_the_results": {"doubts": ["ωB97M-V lies 0.48 eV outside the other functionals' range for e⁻ + CoMe(CO)4 → Co(CO)4⁺ + CH3⁻ + e⁻ (and over 0.3 eV for 3 more thresholds), so the main value is unsure. In smaller compounds of transition metals where it did so, CCSD(T) usually lay towards the others.", "The double hybrid lies 2.05 eV outside the other functionals' range for e⁻ + CoMe(CO)4 → Co(CO)4⁻ + CH3 (and over 0.6 eV for the vertical ionisation energy, the adiabatic ionisation energy, the adiabatic electron affinity and 8 more thresholds). Either side may be wrong, as where one determinant describes a species badly.", "In the reference determinant of B2GP-PLYP-D3(BJ), CoMe(CO)4⁺ is a mixture of spins (⟨S²⟩ is 0.94, against 0.75 for a pure doublet), which makes B2GP-PLYP-D3(BJ) less sure.", "In the reference determinant of B2GP-PLYP-D3(BJ), CoMe(CO)4⁻ is a mixture of spins (⟨S²⟩ is 1.38, against 0.75 for a pure doublet), which makes B2GP-PLYP-D3(BJ) less sure.", "In the reference determinant of B2GP-PLYP-D3(BJ), Co(CO)4 is a mixture of spins (⟨S²⟩ is 1.35, against 0.75 for a pure doublet), which makes B2GP-PLYP-D3(BJ) less sure.", "The methods disagree on the spin of Co(CO)4⁺: the singlet is lower in B2GP-PLYP-D3(BJ), by up to 0.09 eV. The relaxed Co(CO)4⁺ is taken as the triplet in every method.", "The triplet of CoMe(CO)3 lies too close to its singlet to be sure of its spin.", "In the reference determinant of B2GP-PLYP-D3(BJ), CoMe(CO)3⁻ is a mixture of spins (⟨S²⟩ is 1.57, against 0.75 for a pure doublet), which makes B2GP-PLYP-D3(BJ) less sure.", "In the reference determinant of B2GP-PLYP-D3(BJ), CoMe(CO)4⁺ at the neutral's structure is a mixture of spins (⟨S²⟩ is 0.94, against 0.75 for a pure doublet), which makes B2GP-PLYP-D3(BJ) less sure.", "In ωB97M-V, CoMe(CO)4 at the anion's structure is a mixture of spins (⟨S²⟩ is 0.31, against 0.00 for a pure singlet), and no energy is corrected for that."]}, "run_times": ["ωB97X-D3(BJ) relaxations of a neutral species, with its vibrations, and its single points in four functionals and with spin–orbit coupling, and its ions at that structure, its Hartree–Fock orbitals and its dipole in small fields, in PySCF, 3 runs (9 to 13 atoms): 1,303 to 2,097 s each on 8 vCPUs (AMD EPYC).", "search over the ions' shapes, conformers and spins, with the learned potential OrbMol-v2, 4 runs (4 to 13 atoms): 24 to 100 s each on 4 vCPUs (AMD EPYC).", "ωB97X-D3(BJ) relaxations of a cation, with its vibrations, and its single points in four functionals and with spin–orbit coupling, in PySCF, 3 runs (9 to 13 atoms): 1,519 to 1,910 s each on 8 vCPUs (AMD EPYC, Intel Xeon).", "ωB97X-D3(BJ) relaxations of an anion, with its vibrations, and its single points in four functionals and with spin–orbit coupling, in PySCF, 3 runs (9 to 13 atoms): 1,157 to 2,231 s each on 8 vCPUs (AMD EPYC, Intel Xeon).", "ωB97X-D3(BJ) relaxations of a neutral species, with its vibrations, and its single points in four functionals and with spin–orbit coupling, and its ions at that structure, its Hartree–Fock orbitals and its dipole in small fields, in PySCF, 2 runs (2 to 4 atoms): 21 to 35 s each on 4 vCPUs (AMD EPYC).", "ωB97X-D3(BJ) relaxations of a cation, with its vibrations, and its single points in four functionals and with spin–orbit coupling, in PySCF, 2 runs (2 to 4 atoms): 17 to 26 s each on 4 vCPUs (AMD EPYC).", "ωB97X-D3(BJ) relaxations of an anion, with its vibrations, and its single points in four functionals and with spin–orbit coupling, in PySCF (4 atoms): 29 s on 4 vCPUs (AMD EPYC).", "ωB97X-D3(BJ) relaxations of an anion, in PySCF (2 atoms): 14 s on 4 vCPUs (AMD EPYC).", "a repeat of two charges' ωB97M-V single points, for the orbital between them, in PySCF (13 atoms): 286 s on 8 vCPUs (AMD EPYC)."]}